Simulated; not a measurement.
{"material": "ZrIr₃ on AlN(10-10)", "family": "contacts to nitride semiconductors", "design": {"semiconductor": "AlN", "face": "(10-10)", "contact": "ZrIr3"}, "name": "ZrIr₃ on AlN(10-10)", "semiconductor": "AlN", "semiconductor_face": "(10-10)", "contact": "ZrIr3", "contact_structure": "relaxed from COD 1523584", "contact_space_group": "Pm-3m", "spin": "none, so any magnetic order is left out", "terminating_element": null, "segregated_element": null, "method": "Periodic cells of alternating semiconductor and contact, each with two interfaces and its own orientation of the contact, which takes the strain. The learned potential PET-MAD chose each cell's endings and arrangement. Our DFT code then relaxed all but the semiconductor's middle in r²SCAN (PAW, 480 eV). A barrier joins r²SCAN's Fermi level to the bulk's HSE06 band edges through the electrostatic potential in that middle, with spin–orbit coupling in the valence edge. It and the interface energy are means of the cell's two interfaces. The interface energy is against the bulk semiconductor and the strained contact, whose strain energy is the learned potential's, at the chemical potentials given, which are in the middle of any range that is left free, and against the pure element for any added atoms. That with no reservoir has each cell at the potentials that favour it least, of those that the two crystals allow. A relaxation has settled once its forces are under 0.12 eV/Å and the next step promises under 0.03 eV, or once they are under 0.35 eV/Å and two steps have gained under 0.03 eV.", "check_against_measurements": {"summary": "This method failed its comparison with measurements on such contacts. Against published electron barriers of 13 contacts on GaN and AlN, it was 1.16 eV off (root mean square), though studies of n-type and p-type layers differ by more than that among themselves. Within one study, the difference between two contacts was 1.00 eV off, which is worse than the 0.42 eV of predicting none. AlGaN₂, BN, most compounds and interface energies are unchecked. That comparison came before the search was made to favour stoichiometric faces, and a rerun of most of its cases was still worse than predicting none. The calculated gaps of GaN and AlN are 3.15 and 5.61 eV, against a measured 3.43 (Liu et al., MRS Proceedings) and 6.02 (Physical Review B 82, 075208, 2010). So these values are this method's, and aren't known to be a real contact's.", "properties": {}}, "notes": ["with one cell, the barrier is that of the arrangement found, and another search could give a different one", "every interface is clean and at 0 K; the search lets the outer 3 to 4 Å of each crystal mix, which for a reactive metal can take up most or all of the contact, as that may be only 11 Å thick", "the search is short and can miss the lowest arrangement, and the barriers have no image lowering or band bending", "the k-mesh is shifted to leave out the zone's centre, so states at a band's very edge aren't sampled; a negative barrier means that the Fermi level lies in the band, and its size is rough", "VASP supplied the band edges' small steps from the k-mesh to the true extrema, and the spin–orbit shift", "in choosing the cells, any more or less N than a stoichiometric face has was priced at whichever end of the semiconductor's range of chemical potentials favours it least"], "electron_barrier_eV": 3.03, "hole_barrier_eV": 2.58, "hse06_band_gap_eV": 5.61, "interface_energy_J_per_m2": 2.24, "interface_energy_with_no_reservoir_J_per_m2": 2.8, "values_are": "means over the cells", "cells_without_a_result": 0, "barrier_standard_error_eV": 0.27, "barrier_standard_error_is": "from the 0.27 eV by which such a contact's cells usually scatter", "chemical_potentials_against_the_elements_eV": {"Al": -1.63, "N": -1.63, "Zr": -1.61, "Ir": -0.54}, "cells": [{"contact_face": "(100)", "contact_strains_percent": [5.8, -6.7], "area_angstrom2": 61.8, "formula": "Al72Ir40N72Zr16", "electron_barrier_eV": 3.03, "hole_barrier_eV": 2.58, "interface_energy_J_per_m2": 2.24, "k_mesh": [4, 4, 1], "largest_force_eV_per_angstrom": 0.09, "relaxation_settled": true, "thickest_mixed_layer_angstrom": 0.0, "contact_atoms": 56, "contact_atoms_over_3.6_angstrom_from_the_semiconductors": 40, "structure_from_the_learned_potential": {"lattice_angstrom": [[3.106, 4.974, 0.0], [-9.318, 4.974, 0.0], [5.434, -1.238, 38.952]], "species": ["Ir", "Ir", "Ir", "Ir", "Ir", "Ir", "Ir", "Ir", "Zr", "Ir", "Ir", "Ir", "Zr", "Ir", "Zr", "Zr", "N", "Al", "N", "Al", "Al", "N", "Al", "N", "N", "N", "Al", "Al", "Al", "Al", "N", "N", "N", "Al", "Al", "N", "N", "Al", "N", "Al", "N", "N", "Al", "Al", "N", "Al", "N", "Al", "Al", "N", "Al", "N", "Al", "N", "Al", "N", "Al", "N", "Al", "N", "Al", "N", "Al", "N", "Al", "N", "Al", "N", "Al", "N", "Al", "N", "Al", "N", "Al", "N", "Al", "N", "Al", "N", "Al", "N", "Al", "N", "Al", "N", "Al", "N", "Al", "N", "Al", "N", "Al", "N", "Al", "N", "Al", "N", "Al", "N", "Al", "N", "Al", "N", "Al", "N", "Al", "N", "Al", "N", "Al", "N", "Al", "N", "Al", "N", "Al", "N", "Al", "N", "Al", "N", "Al", "N", "Al", "N", "Al", "N", "Al", "N", "Al", "N", "Al", "Al", "N", "N", "Al", "N", "Al", "N", "N", "Al", "Al", "N", "N", "N", "Al", "Al", "Al", "Al", "N", "N", "N", "Al", "N", "Al", "Al", "N", "Al", "N", "Zr", "Ir", "Zr", "Zr", "Ir", "Ir", "Ir", "Zr", "Ir", "Ir", "Ir", "Ir", "Ir", "Ir", "Ir", "Ir", "Zr", "Zr", "Zr", "Zr", "Ir", "Ir", "Ir", "Ir", "Ir", "Ir", "Ir", "Ir", "Ir", "Ir", "Ir", "Ir", "Zr", "Zr", "Zr", "Zr", "Ir", "Ir", "Ir", "Ir"], "cartesian_positions_angstrom": [[-5.213, 7.179, -15.591], [-6.825, 4.569, -15.569], [0.158, 0.77, -15.522], [-4.478, 3.301, -15.476], [1.628, 3.121, -15.435], [-2.141, 2.085, -15.407], [-2.827, 5.969, -15.388], [-0.598, 4.58, -15.348], [-4.877, 5.304, -13.756], [1.438, 5.139, -13.567], [-2.546, 4.078, -13.488], [-3.416, 7.87, -13.451], [-0.88, 6.631, -13.359], [-7.584, 5.658, -13.328], [-0.181, 2.696, -13.319], [-6.149, 8.138, -13.165], [-3.112, 3.047, -11.4], [-3.046, 4.98, -11.238], [-3.13, 8.04, -11.242], [0.14, 4.887, -11.22], [-6.346, 4.939, -11.184], [-0.011, 3.014, -11.16], [-0.036, 0.142, -11.149], [-6.216, 8.177, -11.073], [-4.677, 5.544, -10.431], [-1.484, 5.589, -10.391], [-1.556, 7.497, -10.386], [-1.594, 2.489, -10.335], [-4.668, 7.456, -10.337], [-7.759, 7.484, -10.267], [-7.783, 5.612, -10.221], [1.534, 5.594, -10.208], [-4.651, 3.086, -8.585], [-4.66, 4.982, -8.55], [-1.531, 4.997, -8.536], [-1.571, 3.105, -8.548], [-4.652, 8.031, -8.528], [-7.777, 4.959, -8.462], [1.546, 3.09, -8.475], [1.55, 4.978, -8.448], [-3.102, 5.571, -7.666], [-6.199, 5.558, -7.63], [-3.096, 7.468, -7.638], [-3.109, 2.51, -7.631], [-0.014, 5.587, -7.607], [-0.016, 2.501, -7.613], [-0.001, 0.602, -7.588], [-6.211, 7.459, -7.61], [-3.105, 4.992, -5.836], [-3.109, 3.094, -5.842], [-0.004, 4.988, -5.815], [-0.006, 3.092, -5.828], [-6.206, 4.982, -5.821], [-3.102, 8.054, -5.846], [-0.0, 0.008, -5.804], [-6.208, 8.057, -5.826], [-4.659, 2.501, -4.931], [-1.553, 5.576, -4.931], [-1.553, 2.501, -4.931], [1.553, 5.576, -4.931], [-4.659, 7.475, -4.931], [-4.659, 5.576, -4.931], [1.553, 2.501, -4.931], [-7.765, 5.576, -4.931], [-1.553, 4.988, -3.138], [-1.553, 3.089, -3.138], [1.553, 4.988, -3.138], [1.553, 3.089, -3.138], [-4.659, 4.988, -3.138], [-4.659, 3.089, -3.138], [-7.765, 4.988, -3.138], [-4.659, 8.062, -3.138], [-3.106, 2.501, -2.242], [0.0, 5.576, -2.242], [0.0, 2.501, -2.242], [0.0, 0.602, -2.242], [-3.106, 7.475, -2.242], [-3.106, 5.576, -2.242], [-6.212, 7.475, -2.242], [-6.212, 5.576, -2.242], [0.0, 4.988, -0.448], [0.0, 3.089, -0.448], [0.0, 0.014, -0.448], [-6.212, 8.062, -0.448], [-3.106, 4.988, -0.448], [-3.106, 3.089, -0.448], [-6.212, 4.988, -0.448], [-3.106, 8.062, -0.448], [-1.553, 2.501, 0.448], [1.553, 5.576, 0.448], [1.553, 2.501, 0.448], [-7.765, 5.576, 0.448], [-4.659, 2.501, 0.448], [-1.553, 5.576, 0.448], [-4.659, 7.475, 0.448], [-4.659, 5.576, 0.448], [1.553, 4.988, 2.242], [1.553, 3.089, 2.242], [-7.765, 4.988, 2.242], [-4.659, 8.062, 2.242], [-1.553, 4.988, 2.242], [-1.553, 3.089, 2.242], [-4.659, 4.988, 2.242], [-4.659, 3.089, 2.242], [0.0, 2.501, 3.138], [0.0, 0.602, 3.138], [-6.212, 7.475, 3.138], [-6.212, 5.576, 3.138], [-3.106, 2.501, 3.138], [0.0, 5.576, 3.138], [-3.106, 7.475, 3.138], [-3.106, 5.576, 3.138], [0.0, 0.014, 4.931], [-6.212, 8.062, 4.931], [-6.212, 4.988, 4.931], [-3.106, 8.062, 4.931], [0.0, 4.988, 4.931], [0.0, 3.089, 4.931], [-3.106, 4.988, 4.931], [-3.106, 3.089, 4.931], [1.548, 2.503, 5.815], [-7.771, 5.58, 5.827], [-4.659, 7.47, 5.803], [-4.656, 5.572, 5.826], [-1.552, 2.507, 5.837], [1.549, 5.582, 5.842], [-4.653, 2.496, 5.821], [-1.549, 5.568, 5.846], [-4.656, 4.974, 7.61], [-4.658, 8.064, 7.587], [-7.779, 4.99, 7.613], [1.541, 3.103, 7.607], [1.551, 5.0, 7.631], [-1.541, 4.984, 7.639], [-4.643, 3.073, 7.628], [-1.547, 3.087, 7.667], [-6.212, 7.468, 8.446], [-6.217, 5.58, 8.474], [-3.115, 7.449, 8.459], [-3.098, 5.547, 8.528], [-0.017, 0.622, 8.546], [0.024, 2.514, 8.537], [-3.105, 2.499, 8.552], [0.009, 5.576, 8.588], [-6.227, 8.085, 10.205], [-3.118, 8.104, 10.215], [-6.203, 5.001, 10.266], [3.066, 4.98, 10.334], [-3.112, 4.974, 10.339], [0.0, 5.015, 10.39], [0.074, 3.106, 10.394], [-3.122, 3.063, 10.435], [-4.661, 5.698, 11.072], [-4.687, 7.611, 11.141], [-7.774, 5.504, 11.156], [-1.687, 7.433, 11.186], [-7.619, 7.377, 11.22], [-1.575, 5.56, 11.245], [-1.49, 2.496, 11.237], [1.55, 5.539, 11.402], [-4.595, 5.668, 13.163], [-2.926, 8.165, 13.334], [-7.953, 5.185, 13.314], [0.66, 4.138, 13.364], [-1.863, 5.395, 13.451], [-1.004, 1.58, 13.492], [-6.34, 7.626, 13.565], [-3.322, 2.828, 13.756], [0.948, 2.09, 15.348], [-1.28, 3.48, 15.394], [2.506, 4.563, 15.415], [-6.15, 5.601, 15.428], [0.172, 5.788, 15.477], [-4.516, 8.224, 15.515], [-2.167, 7.074, 15.569], [-3.664, 4.71, 15.59], [0.597, 3.926, 17.472], [-8.017, 5.154, 17.458], [-4.079, 6.499, 17.571], [-3.294, 2.734, 17.461], [-0.982, 1.479, 17.424], [-6.448, 7.601, 17.433], [-5.624, 3.99, 17.514], [-1.72, 5.231, 17.507], [0.206, 5.822, 19.458], [0.97, 2.075, 19.468], [-4.467, 8.322, 19.524], [-3.68, 4.599, 19.455], [2.514, 4.551, 19.452], [-6.042, 5.803, 19.515], [-2.133, 7.085, 19.497], [-1.341, 3.341, 19.444], [0.587, 3.971, 21.476], [-7.949, 5.186, 21.492], [-4.128, 6.41, 21.502], [-3.293, 2.754, 21.381], [-0.944, 1.483, 21.434], [-6.417, 7.712, 21.531], [-5.665, 3.896, 21.537], [-1.737, 5.217, 21.442]]}, "structure_relaxed_in_r2scan": {"lattice_angstrom": [[3.106, 4.974, 0.0], [-9.318, 4.974, 0.0], [5.438, -1.254, 38.914]], "species": ["Ir", "Ir", "Ir", "Ir", "Ir", "Ir", "Ir", "Ir", "Zr", "Ir", "Ir", "Ir", "Zr", "Ir", "Zr", "Zr", "N", "Al", "N", "Al", "Al", "N", "Al", "N", "N", "N", "Al", "Al", "Al", "Al", "N", "N", "N", "Al", "Al", "N", "N", "Al", "N", "Al", "N", "N", "Al", "Al", "N", "Al", "N", "Al", "Al", "N", "Al", "N", "Al", "N", "Al", "N", "Al", "N", "Al", "N", "Al", "N", "Al", "N", "Al", "N", "Al", "N", "Al", "N", "Al", "N", "Al", "N", "Al", "N", "Al", "N", "Al", "N", "Al", "N", "Al", "N", "Al", "N", "Al", "N", "Al", "N", "Al", "N", "Al", "N", "Al", "N", "Al", "N", "Al", "N", "Al", "N", "Al", "N", "Al", "N", "Al", "N", "Al", "N", "Al", "N", "Al", "N", "Al", "N", "Al", "N", "Al", "N", "Al", "N", "Al", "N", "Al", "N", "Al", "N", "Al", "N", "Al", "N", "Al", "Al", "N", "N", "Al", "N", "Al", "N", "N", "Al", "Al", "N", "N", "N", "Al", "Al", "Al", "Al", "N", "N", "N", "Al", "N", "Al", "Al", "N", "Al", "N", "Zr", "Ir", "Zr", "Zr", "Ir", "Ir", "Ir", "Zr", "Ir", "Ir", "Ir", "Ir", "Ir", "Ir", "Ir", "Ir", "Zr", "Zr", "Zr", "Zr", "Ir", "Ir", "Ir", "Ir", "Ir", "Ir", "Ir", "Ir", "Ir", "Ir", "Ir", "Ir", "Zr", "Zr", "Zr", "Zr", "Ir", "Ir", "Ir", "Ir"], "cartesian_positions_angstrom": [[-5.253, 7.215, -15.59], [-6.787, 4.668, -15.574], [0.155, 0.843, -15.503], [-4.496, 3.346, -15.458], [1.62, 3.151, -15.46], [-2.132, 2.147, -15.415], [-2.841, 6.027, -15.371], [-0.635, 4.573, -15.323], [-4.839, 5.384, -13.753], [1.41, 5.176, -13.598], [-2.567, 4.083, -13.457], [-3.432, 7.965, -13.421], [-0.931, 6.638, -13.387], [-7.571, 5.716, -13.348], [-0.18, 2.722, -13.307], [-6.135, 8.219, -13.189], [-3.104, 3.051, -11.369], [-3.046, 4.97, -11.221], [-3.122, 8.039, -11.229], [0.148, 4.904, -11.247], [-6.366, 4.947, -11.211], [-0.006, 3.021, -11.151], [-0.024, 0.168, -11.155], [-6.214, 8.183, -11.091], [-4.685, 5.55, -10.425], [-1.486, 5.587, -10.371], [-1.547, 7.491, -10.386], [-1.589, 2.485, -10.336], [-4.67, 7.458, -10.355], [-7.75, 7.494, -10.273], [-7.778, 5.623, -10.198], [1.54, 5.594, -10.198], [-4.65, 3.089, -8.573], [-4.663, 4.986, -8.567], [-1.528, 4.998, -8.548], [-1.565, 3.106, -8.536], [-4.654, 8.033, -8.526], [-7.776, 4.963, -8.469], [1.549, 3.094, -8.469], [1.553, 4.98, -8.456], [-3.103, 5.573, -7.665], [-6.196, 5.558, -7.623], [-3.096, 7.47, -7.648], [-3.108, 2.512, -7.634], [-0.012, 5.588, -7.603], [-0.012, 2.5, -7.62], [0.0, 0.601, -7.581], [-6.21, 7.46, -7.617], [-3.105, 4.994, -5.848], [-3.109, 3.095, -5.834], [-0.005, 4.988, -5.823], [-0.005, 3.092, -5.821], [-6.206, 4.982, -5.829], [-3.102, 8.054, -5.84], [-0.001, 0.008, -5.81], [-6.208, 8.056, -5.821], [-4.659, 2.501, -4.931], [-1.553, 5.576, -4.931], [-1.553, 2.501, -4.931], [1.553, 5.576, -4.931], [-4.659, 7.475, -4.931], [-4.659, 5.576, -4.931], [1.553, 2.501, -4.931], [-7.765, 5.576, -4.931], [-1.553, 4.988, -3.138], [-1.553, 3.089, -3.138], [1.553, 4.988, -3.138], [1.553, 3.089, -3.138], [-4.659, 4.988, -3.138], [-4.659, 3.089, -3.138], [-7.765, 4.988, -3.138], [-4.659, 8.062, -3.138], [-3.106, 2.501, -2.242], [0.0, 5.576, -2.242], [0.0, 2.501, -2.242], [0.0, 0.602, -2.242], [-3.106, 7.475, -2.242], [-3.106, 5.576, -2.242], [-6.212, 7.475, -2.242], [-6.212, 5.576, -2.242], [0.0, 4.988, -0.448], [0.0, 3.089, -0.448], [0.0, 0.014, -0.448], [-6.212, 8.062, -0.448], [-3.106, 4.988, -0.448], [-3.106, 3.089, -0.448], [-6.212, 4.988, -0.448], [-3.106, 8.062, -0.448], [-1.553, 2.501, 0.448], [1.553, 5.576, 0.448], [1.553, 2.501, 0.448], [-7.765, 5.576, 0.448], [-4.659, 2.501, 0.448], [-1.553, 5.576, 0.448], [-4.659, 7.475, 0.448], [-4.659, 5.576, 0.448], [1.553, 4.988, 2.242], [1.553, 3.089, 2.242], [-7.765, 4.988, 2.242], [-4.659, 8.062, 2.242], [-1.553, 4.988, 2.242], [-1.553, 3.089, 2.242], [-4.659, 4.988, 2.242], [-4.659, 3.089, 2.242], [0.0, 2.501, 3.138], [0.0, 0.602, 3.138], [-6.212, 7.475, 3.138], [-6.212, 5.576, 3.138], [-3.106, 2.501, 3.138], [0.0, 5.576, 3.138], [-3.106, 7.475, 3.138], [-3.106, 5.576, 3.138], [0.0, 0.014, 4.931], [-6.212, 8.062, 4.931], [-6.212, 4.988, 4.931], [-3.106, 8.062, 4.931], [0.0, 4.988, 4.931], [0.0, 3.089, 4.931], [-3.106, 4.988, 4.931], [-3.106, 3.089, 4.931], [1.548, 2.501, 5.822], [-7.77, 5.578, 5.822], [-4.659, 7.468, 5.81], [-4.655, 5.569, 5.821], [-1.552, 2.506, 5.848], [1.55, 5.581, 5.835], [-4.653, 2.494, 5.829], [-1.549, 5.566, 5.841], [-4.657, 4.971, 7.617], [-4.659, 8.059, 7.581], [-7.777, 4.985, 7.62], [1.541, 3.099, 7.603], [1.551, 4.996, 7.635], [-1.543, 4.981, 7.648], [-4.643, 3.068, 7.624], [-1.55, 3.084, 7.665], [-6.212, 7.465, 8.456], [-6.216, 5.578, 8.469], [-3.118, 7.446, 8.469], [-3.101, 5.543, 8.526], [-0.012, 0.616, 8.536], [0.025, 2.509, 8.549], [-3.11, 2.496, 8.569], [0.01, 5.573, 8.575], [-6.224, 8.077, 10.199], [-3.12, 8.105, 10.199], [-6.199, 5.002, 10.271], [3.07, 4.968, 10.336], [-3.116, 4.965, 10.354], [0.006, 5.0, 10.389], [0.067, 3.097, 10.372], [-3.131, 3.057, 10.428], [-4.662, 5.688, 11.088], [-4.684, 7.62, 11.155], [-7.771, 5.506, 11.151], [-1.707, 7.428, 11.212], [-7.618, 7.389, 11.247], [-1.569, 5.547, 11.228], [-1.492, 2.48, 11.227], [1.556, 5.532, 11.373], [-4.588, 5.716, 13.184], [-2.934, 8.19, 13.345], [-7.952, 5.208, 13.305], [0.627, 4.15, 13.396], [-1.875, 5.472, 13.423], [-1.01, 1.594, 13.466], [-6.343, 7.654, 13.597], [-3.292, 2.888, 13.76], [0.935, 2.095, 15.329], [-1.288, 3.526, 15.375], [2.52, 4.618, 15.422], [-6.151, 5.62, 15.452], [0.164, 5.83, 15.465], [-4.502, 8.311, 15.511], [-2.138, 7.144, 15.564], [-3.7, 4.733, 15.588], [0.581, 3.945, 17.447], [-8.004, 5.213, 17.47], [-4.088, 6.532, 17.554], [-3.282, 2.779, 17.456], [-0.987, 1.489, 17.421], [-6.439, 7.658, 17.414], [-5.641, 3.998, 17.523], [-1.725, 5.27, 17.48], [0.206, 5.865, 19.425], [0.976, 2.131, 19.461], [-4.47, 8.364, 19.501], [-3.69, 4.636, 19.445], [2.501, 4.572, 19.435], [-6.054, 5.829, 19.491], [-2.154, 7.085, 19.478], [-1.358, 3.353, 19.426], [0.605, 4.016, 21.443], [-7.965, 5.204, 21.474], [-4.124, 6.45, 21.462], [-3.295, 2.786, 21.359], [-0.946, 1.521, 21.423], [-6.423, 7.718, 21.501], [-5.659, 3.942, 21.509], [-1.744, 5.236, 21.392]]}}], "notes_on_the_results": {"notes": ["the search could add or remove atoms at the chemical potentials given, as if from a reservoir, and the interface energy includes what that gained; had the two crystals been their only source, with pure elements left over, the same cells would give 2.80 J/m², or less if those elements reacted in turn"]}, "run_times": ["structure search with the learned potential PET-MAD (200 atoms): 909 s on 16 vCPUs (Intel Xeon).", "r²SCAN relaxation in our DFT code (200 atoms): 274 s on 16 vCPUs (Intel Xeon).", "r²SCAN single point in our DFT code (200 atoms): 1,167 s on 16 vCPUs (Intel Xeon)."]}